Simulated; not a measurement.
{"material": "amorphous SiO₂/largely crystalline HfO₂ with an oxide layer of 75% Ti and 25% Tc", "family": "dipole layers between amorphous silica and largely crystalline hafnia", "design": {"dopant": "Tc", "codopant": "Ti", "share": 75}, "added_cations_1e14_per_cm2": {"Tc": 1.81, "Ti": 5.44}, "method": "Learned potentials made this structure. NEP89 quenched the two films, and PET-MAD relaxed them, and then, with every mass set to 25 u, melted the middle of the stack at 5000 K, held it at 3200 K for 4.5 ps, cooled it to 1400 K in 9 ps and then to 100 K, and relaxed it. r²SCAN at 500 eV (PAW, Γ point, dipole correction) then relaxed it for up to 12 steps, towards 0.12 eV/Å. Atoms tagged 0 stayed where the potentials put them, and those tagged 2 moved as one body. The undoped stacks' and crystalline oxides' values were calculated beforehand in the DFT code, with the same PAW files. A threshold shift is the vacuum step of a blank, which is the same stack with a layer of HfO₂, less this stack's. In trials with Tc alone, no chain of bonds joined the silica to the hafnia in 8 of 11 cells. The shift of such a cell is that of two separate faces with the oxide between them, and not of a bonded gate stack.", "check_against_measurements": "This method missed its check: for six elements, differences between mean shifts were 0.32 V off, where 0.25 was allowed and predicting no change gives 0.44. That supports a large change's direction, and not its size. The other quantities are unchecked. No measured shift was compared for Tc. Measured with Ti alone, in other stacks: about +0.25 V for 1 nm of its oxide (Maeng et al., Applied Physics Letters 96, 082905, 2010).", "limits": "There is no silicon channel, gate metal or fixed charge, and the layer was put at the interface by hand. The potentials have no explicit long-range electrostatics. PET-MAD's energies favour large dipoles more than r²SCAN's do, so it probably exaggerates differences between layers. The slab's free faces can set its gap. The melt's height is fixed by an assumed volume for each oxide, which the added thickness mostly repeats.", "note": "This is one small glass. Its step scatters from glass to glass by 0.6 to 1.2 V, depending on the layer, so only the mean of many is a prediction. A state's shares are as the DFT code divides it among the atoms, and another division would give other shares.", "zero_of_the_shifts": "The blank only adds HfO₂ to HfO₂, which should shift nothing, yet its vacuum step lies 0.26 ± 0.05 V from that of the stack with no layer, for an unknown cause. So the zero of these shifts is unsure by about that much, and those from the blank were mostly more negative than the measured ones.", "threshold_shift_of_all_cells_V": {"mean": -0.349, "standard_error": 0.079, "cells": 114, "mean_from_the_stack_with_no_layer": -0.101}, "r2SCAN": {"vacuum_step_hafnia_less_silica_eV": 1.322, "slab_gap_eV": 1.675, "highest_filled_state_shares": {"Si": 0.0, "O": 0.95, "Hf": 0.05, "Ti": 0.0, "Tc": 0.0}, "lowest_empty_state_shares": {"Si": 0.01, "O": 0.49, "Hf": 0.01, "Ti": 0.01, "Tc": 0.48}, "threshold_shift_V": -2.569, "largest_force_left_eV_per_angstrom": 0.102, "dopants": {"Tc": {"effective_coordination_number": 3.74, "oxygen_bond_angstrom": 1.708, "share_of_its_oxygens_on_Si": 0.12, "share_of_its_oxygens_on_Hf": 0.25}, "Ti": {"effective_coordination_number": 4.42, "oxygen_bond_angstrom": 1.865, "share_of_its_oxygens_on_Si": 0.58, "share_of_its_oxygens_on_Hf": 0.38}}, "Si_O_Si_bridges": 39, "oxygens_on_one_Si": 17, "O_O_bonds": 0}, "structure_from_the_learned_potentials": {"cell_angstrom": [10.5, 10.5, 30.0], "elements": "Si O O O O O O Si O Si O O Si O Si Si O O O O O O O Si O Si Si Si O Si O O Si O Si O O O Si Si O O O O O O Si Si O O O O O O Si Si O O O O O Si Si O O O O Si O Si O Si Hf O O Hf O O Hf Hf Hf O O Hf O O Hf O O O O O O Hf Hf O O Hf O O O O O O O O Hf O O Hf O O Hf Hf O O Hf O O O O O O Hf O Hf O O O Hf O O O Hf Hf Hf Hf O O O O O Hf Hf O O Ti O O Tc O O O Ti O Ti Ti O O O O O O O O O Ti O Ti Tc O", "tags": "111010101010111010011001010101100011111010010110000111001101001101000001211112221112221121212212111211121112221221221211222121111212212121212222111111111111111111111111111", "positions_angstrom": [[6.908, 2.737, 10.828], [9.495, 7.598, 12.329], [7.338, 2.009, 12.194], [4.388, 4.452, 6.226], [2.449, 6.529, 10.924], [7.135, 4.186, 6.159], [7.199, 9.254, 15.544], [8.097, 5.47, 6.535], [4.083, 8.105, 12.216], [2.338, 1.19, 5.971], [6.277, 1.512, 9.943], [5.652, 2.505, 7.604], [5.08, 6.163, 8.87], [9.928, 8.488, 9.899], [7.396, 4.822, 14.455], [0.326, 8.301, 8.596], [6.599, 7.59, 12.391], [5.387, 7.601, 8.204], [7.51, 8.94, 7.137], [0.185, 4.704, 14.957], [1.974, 9.037, 19.02], [2.685, 3.723, 7.939], [7.8, 0.941, 7.728], [0.44, 3.356, 10.695], [9.202, 10.196, 5.582], [5.441, 8.492, 13.058], [0.176, 9.542, 5.913], [2.914, 2.438, 11.508], [9.549, 5.746, 5.834], [7.725, 0.265, 15.809], [10.202, 2.382, 11.785], [5.148, 8.707, 5.942], [6.307, 1.23, 8.375], [0.181, 9.492, 7.527], [2.491, 6.944, 9.406], [3.291, 2.042, 9.94], [0.194, 9.944, 12.196], [5.923, 3.952, 11.259], [8.649, 4.882, 9.681], [5.132, 10.328, 6.198], [5.961, 4.181, 13.958], [1.743, 5.409, 5.998], [5.978, 4.854, 8.44], [1.897, 3.721, 11.358], [0.517, 6.892, 7.805], [0.793, 2.501, 9.358], [5.071, 4.067, 12.643], [0.481, 6.482, 6.231], [0.49, 7.967, 5.446], [2.345, 2.781, 5.513], [3.814, 0.568, 5.653], [4.995, 6.395, 10.436], [1.909, 8.372, 9.127], [7.974, 5.994, 10.615], [2.765, 4.144, 6.368], [6.256, 7.944, 6.873], [8.05, 3.384, 9.893], [4.138, 5.408, 12.653], [8.501, 5.274, 8.11], [2.123, 1.248, 12.261], [6.557, 0.323, 5.536], [7.849, 10.387, 6.466], [3.943, 6.614, 11.649], [5.673, 6.699, 16.655], [1.267, 0.123, 5.341], [10.205, 4.714, 10.195], [5.297, 0.058, 7.824], [2.272, 2.344, 8.684], [1.971, 1.234, 7.554], [5.749, 4.013, 7.05], [7.004, 6.656, 6.255], [9.623, 8.967, 11.477], [10.033, 2.094, 24.224], [8.428, 7.365, 17.188], [3.883, 0.518, 17.266], [8.406, 7.177, 19.209], [4.65, 3.835, 20.8], [3.635, 3.843, 24.65], [2.193, 7.341, 23.129], [4.784, 5.591, 24.217], [0.575, 5.561, 20.475], [8.457, 0.567, 14.318], [1.936, 3.488, 16.638], [10.031, 5.593, 24.232], [6.033, 5.592, 22.632], [6.075, 0.341, 24.598], [0.328, 1.879, 20.467], [9.763, 3.119, 16.98], [8.884, 7.344, 24.659], [1.994, 3.966, 21.033], [8.887, 0.35, 24.658], [9.022, 1.999, 19.308], [8.884, 3.842, 24.654], [4.782, 9.088, 24.222], [0.733, 9.066, 20.572], [0.783, 9.086, 22.647], [0.548, 1.89, 14.608], [8.442, 3.898, 19.328], [4.644, 0.332, 20.78], [0.826, 3.845, 24.597], [9.999, 7.462, 20.429], [4.448, 5.442, 18.815], [9.631, 5.49, 18.966], [3.311, 9.09, 22.835], [2.001, 7.301, 20.983], [4.642, 3.326, 16.765], [5.879, 4.718, 17.32], [8.562, 2.094, 22.835], [0.827, 0.343, 24.597], [7.448, 7.343, 23.125], [7.246, 3.841, 20.984], [3.635, 7.341, 24.649], [10.034, 9.092, 24.234], [5.748, 5.553, 20.564], [8.562, 9.095, 22.848], [3.307, 5.592, 22.833], [5.847, 2.043, 20.449], [0.79, 2.092, 22.641], [6.602, 3.226, 18.531], [1.857, 0.328, 21.0], [0.781, 5.596, 22.645], [3.314, 2.09, 22.84], [6.076, 3.848, 24.597], [3.091, 3.802, 19.396], [3.636, 0.339, 24.653], [3.286, 0.239, 19.202], [1.961, 5.586, 19.023], [8.647, 0.282, 17.142], [3.645, 5.474, 15.381], [7.449, 0.344, 23.13], [10.01, 3.777, 20.726], [8.56, 5.594, 22.844], [6.075, 7.338, 24.593], [5.924, 9.174, 20.492], [7.446, 3.844, 23.125], [3.259, 7.325, 19.288], [4.782, 2.091, 24.229], [3.163, 7.559, 17.098], [6.036, 2.098, 22.647], [7.212, 7.251, 20.978], [0.825, 7.344, 24.607], [6.036, 9.087, 22.64], [2.197, 3.841, 23.124], [2.198, 0.34, 23.126], [5.798, 10.056, 13.004], [1.725, 2.128, 19.114], [5.249, 1.67, 17.304], [3.431, 6.125, 8.446], [8.339, 4.723, 13.114], [3.709, 7.138, 15.525], [4.104, 2.78, 12.529], [7.527, 6.486, 14.453], [7.55, 9.026, 19.17], [7.168, 7.52, 15.989], [6.472, 1.257, 15.953], [7.439, 0.335, 12.811], [0.458, 1.134, 12.88], [4.493, 9.025, 19.039], [7.067, 5.635, 18.96], [9.908, 10.447, 20.06], [7.447, 4.44, 16.002], [7.215, 0.403, 21.017], [2.485, 7.691, 14.517], [5.1, 8.006, 14.586], [6.424, 0.811, 18.722], [8.253, 9.84, 11.522], [8.204, 0.312, 18.943], [4.693, 7.264, 20.725], [8.076, 6.479, 12.412], [0.481, 3.288, 15.813], [4.266, 2.122, 19.103]]}, "structure_after_r2SCAN": {"cell_angstrom": [10.5, 10.5, 30.0], "elements": "Si O O O O O O Si O Si O O Si O Si Si O O O O O O O Si O Si Si Si O Si O O Si O Si O O O Si Si O O O O O O Si Si O O O O O O Si Si O O O O O Si Si O O O O Si O Si O Si Hf O O Hf O O Hf Hf Hf O O Hf O O Hf O O O O O O Hf Hf O O Hf O O O O O O O O Hf O O Hf O O Hf Hf O O Hf O O O O O O Hf O Hf O O O Hf O O O Hf Hf Hf Hf O O O O O Hf Hf O O Ti O O Tc O O O Ti O Ti Ti O O O O O O O O O Ti O Ti Tc O", "tags": "111010101010111010011001010101100011111010010110000111001101001101000001211112221112221121212212111211121112221221221211222121111212212121212222111111111111111111111111111", "positions_angstrom": [[6.997, 2.593, 10.848], [9.632, 7.417, 12.227], [7.417, 1.824, 12.197], [4.388, 4.452, 6.226], [2.581, 6.62, 11.093], [7.135, 4.186, 6.159], [7.898, 8.726, 15.368], [8.097, 5.47, 6.535], [4.31, 7.996, 12.469], [2.338, 1.19, 5.971], [6.311, 1.407, 9.947], [5.652, 2.505, 7.604], [5.114, 6.172, 8.927], [9.835, 8.421, 9.82], [7.691, 4.389, 14.237], [0.326, 8.301, 8.596], [6.792, 7.395, 12.5], [5.387, 7.601, 8.204], [7.51, 8.94, 7.137], [0.468, 4.435, 15.011], [2.837, 8.242, 19.02], [2.685, 3.723, 7.939], [7.8, 0.941, 7.728], [0.433, 3.277, 10.722], [9.202, 10.196, 5.582], [5.698, 8.261, 13.316], [0.176, 9.542, 5.913], [2.916, 2.35, 11.501], [9.549, 5.746, 5.834], [8.422, -0.277, 15.715], [10.224, 2.234, 11.762], [5.148, 8.707, 5.942], [6.307, 1.23, 8.375], [0.181, 9.492, 7.527], [2.559, 6.988, 9.572], [3.308, 2.034, 9.912], [0.289, 9.787, 11.991], [5.952, 3.78, 11.2], [8.65, 4.797, 9.669], [5.132, 10.328, 6.198], [6.155, 3.94, 13.833], [1.743, 5.409, 5.998], [5.978, 4.854, 8.44], [1.891, 3.635, 11.385], [0.517, 6.892, 7.805], [0.797, 2.48, 9.348], [5.151, 3.904, 12.609], [0.481, 6.482, 6.231], [0.49, 7.967, 5.446], [2.345, 2.781, 5.513], [3.814, 0.568, 5.653], [5.091, 6.431, 10.49], [1.876, 8.353, 9.21], [7.934, 5.902, 10.562], [2.765, 4.144, 6.368], [6.256, 7.944, 6.873], [8.081, 3.274, 9.851], [4.274, 5.273, 12.652], [8.501, 5.274, 8.11], [2.138, 1.108, 12.162], [6.557, 0.323, 5.536], [7.849, 10.387, 6.466], [4.1, 6.579, 11.775], [6.2, 6.015, 16.568], [1.267, 0.123, 5.341], [10.198, 4.637, 10.211], [5.297, 0.058, 7.824], [2.272, 2.344, 8.684], [1.971, 1.234, 7.554], [5.749, 4.013, 7.05], [7.004, 6.656, 6.255], [9.636, 8.82, 11.43], [10.906, 1.275, 24.158], [8.955, 6.617, 17.04], [4.74, -0.253, 17.254], [9.215, 6.404, 19.108], [5.497, 3.049, 20.728], [4.508, 3.023, 24.585], [3.065, 6.522, 23.063], [5.656, 4.772, 24.151], [1.402, 4.767, 20.412], [8.994, 0.198, 14.142], [2.292, 3.034, 16.461], [10.904, 4.774, 24.166], [6.906, 4.773, 22.566], [6.948, -0.478, 24.532], [1.235, 1.151, 20.376], [10.121, 2.729, 17.021], [9.756, 6.525, 24.593], [2.806, 3.084, 20.944], [9.759, -0.469, 24.593], [9.896, 1.23, 19.209], [9.757, 3.022, 24.588], [5.655, 8.269, 24.156], [1.546, 8.297, 20.522], [1.655, 8.267, 22.581], [0.732, 1.643, 14.536], [9.277, 3.118, 19.2], [5.528, -0.538, 20.762], [1.699, 3.025, 24.531], [10.841, 6.703, 20.292], [5.279, 4.733, 18.823], [10.445, 4.742, 18.881], [4.183, 8.271, 22.769], [2.822, 6.488, 20.944], [5.176, 2.678, 17.028], [6.599, 4.021, 17.286], [9.435, 1.275, 22.769], [1.699, -0.476, 24.531], [8.321, 6.524, 23.059], [8.078, 3.019, 20.883], [4.508, 6.522, 24.584], [10.906, 8.273, 24.168], [6.605, 4.751, 20.524], [9.434, 8.276, 22.782], [4.18, 4.772, 22.768], [6.692, 1.228, 20.449], [1.662, 1.273, 22.576], [7.404, 2.493, 18.351], [2.73, -0.433, 20.908], [1.654, 4.777, 22.579], [4.186, 1.271, 22.774], [6.949, 3.029, 24.531], [3.955, 2.995, 19.306], [4.508, -0.48, 24.587], [4.161, -0.628, 19.2], [2.794, 4.773, 18.989], [9.412, -0.339, 16.983], [4.173, 4.772, 15.393], [8.322, -0.475, 23.065], [10.824, 3.012, 20.621], [9.433, 4.775, 22.778], [6.948, 6.519, 24.527], [6.801, 8.348, 20.441], [8.319, 3.025, 23.059], [4.102, 6.512, 19.332], [5.654, 1.272, 24.164], [3.7, 6.756, 17.202], [6.908, 1.279, 22.581], [8.098, 6.442, 20.876], [1.698, 6.524, 24.541], [6.909, 8.268, 22.574], [3.07, 3.022, 23.058], [3.071, -0.479, 23.06], [6.035, 9.836, 13.297], [2.543, 1.401, 18.952], [5.995, 0.991, 17.346], [3.444, 6.138, 8.58], [8.503, 4.406, 12.809], [4.227, 6.426, 15.622], [4.116, 2.668, 12.518], [7.886, 6.035, 14.374], [8.417, 8.273, 19.073], [7.651, 7.018, 15.982], [7.166, 0.711, 15.881], [7.601, 0.167, 12.922], [0.468, 0.932, 12.81], [5.377, 8.182, 18.969], [7.867, 4.865, 18.848], [10.771, 9.68, 19.946], [7.898, 3.762, 15.673], [8.097, -0.399, 20.926], [2.982, 7.012, 14.654], [5.508, 7.615, 14.791], [7.267, 0.083, 18.656], [8.255, 9.666, 11.558], [9.052, -0.418, 18.862], [5.558, 6.479, 20.747], [8.229, 6.274, 12.38], [0.771, 2.972, 15.779], [5.093, 1.262, 19.165]]}, "run_times": ["melt and quench of 2 cells with the learned potential PET-MAD, 64 runs (171 atoms): 2,274 to 5,690 s each on 4 vCPUs (AMD EPYC, Intel Xeon).", "r²SCAN relaxation, 128 runs (171 atoms): 137 to 883 s each on 16 vCPUs (AMD EPYC, Intel Xeon).", "HSE06 single point, 3 runs (171 atoms): 1,009 to 1,162 s each on 16 vCPUs (AMD EPYC)."]}